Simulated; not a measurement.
{"formula": "HgS2O7", "space_group": "P2_1/c", "property": "spin–orbit splittings at the band edges", "method": {"name": "r²SCAN with spin–orbit coupling", "program": "dft", "known_error": "In our tests on 11 semiconductors with no atom heavier than tellurium, r²SCAN's split-off energies were typically 5% under the measured ones (in Carrier and Wei, arXiv:cond-mat/0403409), while its gaps are usually too narrow, and its spin splittings have had only one test against measurement (Sakano et al., arXiv:1205.3005)."}, "notes": ["The bands, and so the gap, were made self-consistent with spin–orbit coupling, with no atom moved.", "The crystal has an inversion, which with time reversal keeps every level twofold, so no band's spins are split.", "Coordinates of k are in the reciprocal axes of the conventional cell.", "The remaining notes are on the crystal's structure and ground state.", "The gap in r²SCAN is typically 20 to 30% too narrow, by our tests."], "values": {"r²SCAN_gap_without_the_coupling_eV": 3.36, "r²SCAN_gap_with_the_coupling_eV": 3.32, "valence_top_at": "near k = (0.31, 0, −0.27)", "conduction_bottom_at": "Γ", "valence_spin_splitting_meV": 0, "valence_spin_splitting_coefficient_α_eV_Å": 0, "conduction_spin_splitting_meV": 0, "conduction_spin_splitting_coefficient_α_eV_Å": 0}, "structure": {"cell": {"a": 5.225, "b": 13.029, "c": 9.611, "beta": 120.54}, "sites": [["Hg", "4e", 0.1398, 0.1573, 0.326], ["S", "4e", 0.2647, 0.6777, 0.5944], ["S", "4e", 0.3632, 0.0196, 0.6915], ["O", "4e", 0.0176, 0.1687, 0.0547], ["O", "4e", 0.2049, 0.5159, 0.2699], ["O", "4e", 0.2233, 0.1068, 0.5853], ["O", "4e", 0.2467, 0.7383, 0.7168], ["O", "4e", 0.3161, 0.5598, 0.6614], ["O", "4e", 0.4504, 0.5615, 0.1202], ["O", "4e", 0.4821, 0.2023, 0.9225]], "relaxed_in": "r²SCAN", "starting_structure": "a calculated one from the Materials Project"}, "ground_state": {"method": "r²SCAN", "program": "dft", "energy_above_hull_meV_per_atom": 0, "magnetic_order": "none"}, "notes_on_the_results": {"notes": ["Without the coupling, neither edge is a threefold level that lies clear of the other bands, so no split-off energy is given."]}, "run_times": {"this_property": ["r²SCAN+SOC single point with band energies (40 atoms, 24 k-points, with a search for the band edges over many further k-points): 33 s on 16 vCPUs (AMD EPYC)."]}}